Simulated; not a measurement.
{"formula": "ZrMo2", "space_group": "Fd-3m", "property": "plasma frequency and Fermi velocity", "method": {"name": "r²SCAN", "program": "The DFT code and BoltzTraP2 26.3.1", "known_error": "In our tests on 28 metals, its plasma frequencies missed the measured ones by 13% in the median and were mostly too high, most of all in the magnets Fe and FeSn, at 1.7 and 2.6 times the measured."}, "notes": ["BoltzTraP2 interpolated the bands from 165 irreducible k-points. The sums over the Fermi surface are at 300 K, without spin–orbit coupling. The plasma frequency is Drude's, unscreened. All electrons are taken to have one mean free path λ, which isn't calculated. Correlations that make electrons heavier are left out."], "caution": "The crystal's structure or ground state is in some doubt; see the notes after the results.", "values": {"plasma_frequency_eV": 5.09, "rms_fermi_velocity_1e5_m_per_s": 6.0, "resistivity_times_mean_free_path_1e-16_ohm_m2": 12.0}, "structure": {"origin_choice": 2, "cell": {"a": 7.597}, "sites": [["Zr", "8a", 0.125, 0.125, 0.125], ["Mo", "16d", 0.5, 0.5, 0.5]], "relaxed_in": "r²SCAN", "starting_structure": "a measured one from the Crystallography Open Database"}, "ground_state": {"method": "r²SCAN", "program": "dft", "energy_above_hull_meV_per_atom": 0, "magnetic_order": "none"}, "notes_on_the_results": {"notes": ["The remaining notes are on the crystal's structure and ground state.", "Learned potentials relaxed some other structures of this formula and put them higher, and DFT didn't calculate them, so one may still be lower."]}, "run_times": {"this_property": ["r²SCAN single point with band energies, 5 runs (6 atoms, 432 k-points): from 4 s (bands at 35 k-points) to 12 s (bands at 320 k-points) on 4 vCPUs, summing to 39 s.", "BoltzTraP2, band interpolation and Boltzmann transport, 3 runs (6 atoms, 6 bands): from 10 s (35 irreducible k-points) to 12 s (165 irreducible k-points) on 4 vCPUs (Intel Xeon), summing to 32 s.", "Together these used 4.7 vCPU-minutes."]}}